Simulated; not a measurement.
{"material": "amorphous SiO₂/largely crystalline HfO₂ with an oxide layer of 50% Na and 50% Nb", "family": "dipole layers between amorphous silica and largely crystalline hafnia", "design": {"dopant": "Na", "codopant": "Nb", "share": 50}, "added_cations_1e14_per_cm2": {"Na": 3.63, "Nb": 3.63}, "method": "Learned potentials made this structure. NEP89 quenched the two films, and PET-MAD relaxed them, and then, with every mass set to 25 u, melted the middle of the stack at 5000 K, held it at 3200 K for 4.5 ps, cooled it to 1400 K in 9 ps and then to 100 K, and relaxed it. r²SCAN at 500 eV (PAW, Γ point, dipole correction) then relaxed it for up to 12 steps, towards 0.12 eV/Å. Atoms tagged 0 stayed where the potentials put them, and those tagged 2 moved as one body. The undoped stacks' and crystalline oxides' values were calculated beforehand in the DFT code, with the same PAW files. A threshold shift is the vacuum step of a blank, which is the same stack with a layer of HfO₂, less this stack's.", "check_against_measurements": "This method missed its check: for six elements, differences between mean shifts were 0.32 V off, where 0.25 was allowed and predicting no change gives 0.44. That supports a large change's direction, and not its size. The other quantities are unchecked. No measured shift was compared for Na. No measured shift was compared for Nb.", "limits": "There is no silicon channel, gate metal or fixed charge, and the layer was put at the interface by hand. The potentials have no explicit long-range electrostatics. PET-MAD's energies favour large dipoles more than r²SCAN's do, so it probably exaggerates differences between layers. The slab's free faces can set its gap. The melt's height is fixed by an assumed volume for each oxide, which the added thickness mostly repeats.", "note": "This is one small glass. Its step scatters from glass to glass by 0.6 to 1.2 V, depending on the layer, so only the mean of many is a prediction. A state's shares are as the DFT code divides it among the atoms, and another division would give other shares.", "zero_of_the_shifts": "The blank only adds HfO₂ to HfO₂, which should shift nothing, yet its vacuum step lies 0.26 ± 0.05 V from that of the stack with no layer, for an unknown cause. So the zero of these shifts is unsure by about that much, and those from the blank were mostly more negative than the measured ones.", "threshold_shift_of_all_cells_V": {"mean": -1.181, "standard_error": 0.086, "cells": 126, "mean_from_the_stack_with_no_layer": -0.92}, "r2SCAN": {"vacuum_step_hafnia_less_silica_eV": 0.391, "slab_gap_eV": 3.49, "highest_filled_state_shares": {"Si": 0.0, "O": 0.94, "Hf": 0.06, "Nb": 0.0, "Na": 0.0}, "lowest_empty_state_shares": {"Si": 0.01, "O": 0.32, "Hf": 0.06, "Nb": 0.6, "Na": 0.01}, "threshold_shift_V": -1.992, "largest_force_left_eV_per_angstrom": 0.112, "dopants": {"Na": {"effective_coordination_number": 3.63, "oxygen_bond_angstrom": 2.353, "share_of_its_oxygens_on_Si": 0.58, "share_of_its_oxygens_on_Hf": 0.25}, "Nb": {"effective_coordination_number": 4.72, "oxygen_bond_angstrom": 1.937, "share_of_its_oxygens_on_Si": 0.19, "share_of_its_oxygens_on_Hf": 0.67}}, "Si_O_Si_bridges": 44, "oxygens_on_one_Si": 7, "O_O_bonds": 0}, "structure_from_the_learned_potentials": {"cell_angstrom": [10.5, 10.5, 29.0], "elements": "Si Si Si Si O Si O O O O O O O O Si O Si O O O O Si Si O Si O Si Si O Si O Si O O Si O O Si Si O Si O O O Si O Si O O O O O O O O Si O O O Si O O O O O O Si O O O Si O O O O Hf Hf Hf O O Hf O Hf O Hf O O Hf O O Hf Hf O O Hf Hf O O Hf Hf O O O O Hf O O Hf O Hf O O Hf O O O O O O O Hf O O O O Hf Hf O O O O O Hf Hf O O O O O O O O Hf Hf O Nb O Nb O O Nb O Na O Na Nb Na O O O Na O O O", "tags": "10110101010010101001100110010000001010010001110011011111001011010101111012222222211112211112212111111122111221212121221211121121221112221212222211111111111111111111", "positions_angstrom": [[4.861, 10.275, 11.837], [0.029, 0.477, 6.3], [3.512, 2.351, 11.747], [1.239, 1.243, 9.899], [0.359, 4.674, 5.661], [9.211, 2.762, 10.924], [9.82, 3.483, 7.683], [8.563, 1.599, 11.815], [0.684, 6.24, 7.871], [6.312, 0.099, 11.159], [0.181, 1.954, 5.649], [3.672, 9.9, 7.952], [9.856, 7.875, 9.94], [10.15, 7.222, 5.672], [4.273, 4.13, 9.479], [7.643, 7.976, 5.75], [10.15, 6.557, 9.142], [6.54, 6.491, 7.548], [8.519, 3.264, 5.38], [3.892, 9.851, 10.58], [6.551, 8.226, 17.892], [5.299, 6.483, 8.56], [2.772, 0.63, 7.351], [3.123, 3.55, 12.768], [7.587, 10.259, 14.318], [7.267, 3.893, 7.602], [9.726, 9.904, 8.821], [2.655, 5.092, 13.135], [4.418, 3.445, 8.051], [9.18, 8.419, 6.176], [9.658, 9.838, 5.501], [4.358, 3.107, 6.481], [4.987, 6.878, 5.469], [2.139, 1.494, 8.579], [10.357, 5.457, 12.053], [1.559, 10.446, 6.508], [4.878, 9.158, 12.968], [0.732, 6.16, 6.24], [6.57, 6.749, 5.96], [5.158, 7.985, 9.185], [3.713, 6.039, 6.132], [9.44, 8.628, 7.795], [3.912, 6.239, 7.736], [4.424, 2.98, 10.577], [3.788, 8.88, 9.302], [2.653, 7.681, 9.692], [8.556, 4.02, 8.557], [9.779, 0.637, 7.745], [4.329, 1.183, 12.45], [9.518, 6.615, 12.667], [2.232, 6.563, 5.739], [0.018, 2.276, 10.128], [5.405, 5.309, 9.665], [8.17, 9.778, 12.757], [8.118, 3.168, 9.826], [7.902, 0.173, 11.384], [7.074, 5.351, 5.309], [8.817, 5.601, 8.88], [9.538, 4.1, 11.738], [9.993, 3.36, 6.072], [0.678, 5.858, 10.513], [2.13, 1.632, 11.224], [3.708, 4.437, 5.784], [0.628, 10.239, 9.705], [3.584, 1.677, 6.392], [1.026, 4.924, 13.039], [7.146, 3.866, 5.978], [2.839, 4.873, 9.673], [3.014, 10.242, 14.685], [8.539, 10.176, 9.966], [2.368, 6.238, 10.403], [5.812, 2.971, 5.747], [0.816, 0.2, 20.034], [0.815, 6.587, 23.638], [7.818, 6.587, 23.631], [4.318, 10.468, 22.16], [6.067, 2.633, 23.261], [7.817, 10.47, 22.162], [6.067, 4.103, 21.868], [9.57, 6.632, 21.675], [9.566, 2.632, 23.267], [4.305, 7.926, 19.526], [0.727, 9.382, 18.406], [9.582, 0.189, 18.054], [9.527, 6.743, 19.553], [6.068, 6.631, 21.675], [9.568, 4.104, 21.877], [6.062, 1.672, 16.252], [0.984, 1.56, 15.63], [4.318, 5.461, 20.059], [6.031, 6.93, 19.497], [7.818, 5.218, 22.158], [7.813, 3.78, 23.688], [0.82, 5.479, 19.878], [0.818, 5.22, 22.163], [2.899, 1.102, 16.171], [4.258, 2.782, 19.941], [9.466, 8.217, 18.033], [7.729, 4.134, 18.222], [2.603, 1.536, 19.57], [6.63, 1.059, 14.385], [2.253, 0.257, 17.915], [2.564, 1.384, 21.678], [2.566, 9.356, 21.877], [9.678, 1.619, 19.533], [0.818, 8.025, 19.873], [6.787, 0.46, 17.859], [0.815, 10.47, 22.164], [6.069, 1.38, 21.678], [4.306, 4.156, 18.499], [2.564, 6.635, 21.68], [6.051, 5.356, 18.095], [4.317, 5.219, 22.159], [3.101, 5.565, 14.558], [4.319, 6.585, 23.633], [7.789, 0.16, 20.064], [9.566, 9.355, 21.872], [4.318, 3.778, 23.686], [4.354, 0.305, 19.984], [6.068, 9.353, 21.871], [6.007, 1.434, 19.583], [9.628, 3.14, 14.588], [5.824, 2.829, 18.033], [0.817, 1.338, 23.638], [1.935, 7.878, 17.611], [0.916, 4.244, 18.209], [2.567, 2.632, 23.264], [7.816, 5.485, 20.001], [7.816, 9.029, 23.688], [0.814, 9.03, 23.689], [1.006, 5.122, 16.336], [10.008, 2.775, 17.682], [2.628, 6.947, 19.517], [2.566, 7.883, 23.265], [4.318, 9.027, 23.688], [0.817, 3.78, 23.691], [8.941, 0.205, 15.138], [7.817, 1.338, 23.637], [9.429, 5.292, 18.055], [4.316, 1.336, 23.633], [2.567, 4.105, 21.875], [9.567, 1.384, 21.681], [6.068, 7.881, 23.261], [9.566, 7.882, 23.261], [7.923, 2.715, 19.598], [9.607, 1.958, 15.886], [4.303, 2.47, 15.818], [2.138, 6.637, 16.036], [2.808, 5.524, 18.008], [2.624, 2.919, 17.933], [4.637, 9.23, 14.978], [7.79, 2.856, 16.478], [1.005, 2.542, 13.527], [3.934, 7.732, 15.674], [8.068, 7.67, 11.357], [7.862, 9.354, 18.488], [10.32, 8.7, 13.584], [4.766, 10.497, 16.416], [6.71, 9.045, 14.922], [0.961, 7.496, 15.046], [9.752, 5.556, 15.003], [0.854, 2.749, 19.782], [2.956, 6.163, 11.911], [7.836, 8.048, 19.971]]}, "structure_after_r2SCAN": {"cell_angstrom": [10.5, 10.5, 29.0], "elements": "Si Si Si Si O Si O O O O O O O O Si O Si O O O O Si Si O Si O Si Si O Si O Si O O Si O O Si Si O Si O O O Si O Si O O O O O O O O Si O O O Si O O O O O O Si O O O Si O O O O Hf Hf Hf O O Hf O Hf O Hf O O Hf O O Hf Hf O O Hf Hf O O Hf Hf O O O O Hf O O Hf O Hf O O Hf O O O O O O O Hf O O O O Hf Hf O O O O O Hf Hf O O O O O O O O Hf Hf O Nb O Nb O O Nb O Na O Na Nb Na O O O Na O O O", "tags": "10110101010010101001100110010000001010010001110011011111001011010101111012222222211112211112212111111122111221212121221211121121221112221212222211111111111111111111", "positions_angstrom": [[4.946, 10.166, 11.811], [0.029, 0.477, 6.3], [3.633, 2.208, 11.666], [1.26, 1.214, 9.907], [0.359, 4.674, 5.661], [9.241, 2.745, 10.961], [9.82, 3.483, 7.683], [8.582, 1.551, 11.795], [0.684, 6.24, 7.871], [6.351, 0.09, 11.107], [0.181, 1.954, 5.649], [3.672, 9.9, 7.952], [9.859, 7.85, 9.95], [10.15, 7.222, 5.672], [4.314, 4.089, 9.492], [7.643, 7.976, 5.75], [10.164, 6.532, 9.166], [6.54, 6.491, 7.548], [8.519, 3.264, 5.38], [3.918, 9.812, 10.575], [6.972, 7.64, 17.762], [5.299, 6.483, 8.56], [2.772, 0.63, 7.351], [3.272, 3.438, 12.635], [7.845, 9.928, 14.158], [7.267, 3.893, 7.602], [9.726, 9.904, 8.821], [2.802, 4.958, 13.023], [4.418, 3.445, 8.051], [9.18, 8.419, 6.176], [9.658, 9.838, 5.501], [4.358, 3.107, 6.481], [4.987, 6.878, 5.469], [2.139, 1.494, 8.579], [10.462, 5.38, 12.101], [1.559, 10.446, 6.508], [5.077, 8.958, 12.829], [0.732, 6.16, 6.24], [6.57, 6.749, 5.96], [5.164, 7.984, 9.164], [3.713, 6.039, 6.132], [9.44, 8.628, 7.795], [3.912, 6.239, 7.736], [4.531, 2.859, 10.496], [3.791, 8.863, 9.294], [2.665, 7.647, 9.677], [8.556, 4.02, 8.557], [9.779, 0.637, 7.745], [4.398, 1.058, 12.462], [9.743, 6.576, 12.78], [2.232, 6.563, 5.739], [0.079, 2.275, 10.194], [5.414, 5.302, 9.662], [8.301, 9.611, 12.554], [8.172, 3.154, 9.829], [7.938, 0.132, 11.322], [7.074, 5.351, 5.309], [8.817, 5.601, 8.88], [9.531, 4.107, 11.76], [9.993, 3.36, 6.072], [0.712, 5.822, 10.51], [2.228, 1.512, 11.187], [3.708, 4.437, 5.784], [0.634, 10.221, 9.688], [3.584, 1.677, 6.392], [1.176, 4.753, 12.964], [7.146, 3.866, 5.978], [2.869, 4.811, 9.688], [3.28, 9.868, 14.628], [8.522, 10.208, 9.871], [2.394, 6.198, 10.386], [5.812, 2.971, 5.747], [1.237, -0.418, 19.924], [1.24, 5.944, 23.524], [8.243, 5.944, 23.517], [4.742, 9.825, 22.046], [6.492, 1.99, 23.147], [8.242, 9.827, 22.048], [6.492, 3.46, 21.754], [9.994, 5.989, 21.561], [9.991, 1.989, 23.153], [4.747, 7.32, 19.461], [1.14, 8.792, 18.317], [9.993, -0.398, 17.928], [9.958, 6.167, 19.45], [6.493, 5.988, 21.561], [9.993, 3.46, 21.763], [6.423, 1.213, 16.199], [1.334, 1.176, 15.508], [4.735, 4.836, 19.931], [6.458, 6.327, 19.389], [8.243, 4.575, 22.044], [8.238, 3.137, 23.574], [1.243, 4.865, 19.759], [1.242, 4.577, 22.049], [3.229, 0.74, 16.139], [4.65, 2.172, 19.782], [9.894, 7.629, 17.917], [8.157, 3.557, 18.18], [3.014, 0.931, 19.475], [6.916, 0.736, 14.28], [2.612, -0.277, 17.783], [2.989, 0.741, 21.564], [2.991, 8.713, 21.763], [10.1, 1.016, 19.428], [1.216, 7.413, 19.779], [7.193, -0.115, 17.725], [1.24, 9.827, 22.05], [6.494, 0.737, 21.564], [4.722, 3.567, 18.349], [2.988, 5.991, 21.566], [6.474, 4.78, 17.968], [4.742, 4.576, 22.045], [3.411, 5.274, 14.423], [4.744, 5.942, 23.519], [8.186, -0.478, 19.938], [9.991, 8.712, 21.758], [4.743, 3.135, 23.572], [4.767, -0.308, 19.86], [6.493, 8.709, 21.757], [6.42, 0.812, 19.484], [9.933, 2.719, 14.487], [6.301, 2.275, 18.002], [1.241, 0.695, 23.524], [2.427, 7.338, 17.598], [1.315, 3.656, 18.098], [2.992, 1.989, 23.15], [8.239, 4.86, 19.889], [8.24, 8.386, 23.574], [1.239, 8.387, 23.575], [1.45, 4.531, 16.221], [10.372, 2.224, 17.589], [3.068, 6.346, 19.444], [2.991, 7.24, 23.151], [4.743, 8.384, 23.573], [1.242, 3.137, 23.577], [9.256, -0.241, 14.94], [8.242, 0.694, 23.523], [9.839, 4.751, 17.916], [4.741, 0.693, 23.518], [2.992, 3.462, 21.76], [9.991, 0.74, 21.567], [6.492, 7.238, 23.147], [9.991, 7.238, 23.147], [8.363, 2.093, 19.512], [9.938, 1.502, 15.753], [4.697, 2.116, 15.856], [2.52, 6.122, 16.024], [3.23, 4.964, 17.88], [2.995, 2.333, 17.815], [4.899, 8.868, 14.863], [8.183, 2.349, 16.375], [1.378, 2.396, 13.572], [4.251, 7.346, 15.541], [8.189, 7.557, 11.562], [8.274, 8.767, 18.359], [10.655, 8.457, 13.922], [5.084, 10.098, 16.327], [6.977, 8.692, 14.721], [1.234, 7.01, 15.194], [10.026, 5.181, 15.26], [1.264, 2.143, 19.67], [3.026, 6.127, 11.875], [8.262, 7.432, 19.844]]}, "run_times": ["melt and quench of 2 cells with the learned potential PET-MAD, 64 runs (164 atoms): 2,143 to 8,063 s each on 4 vCPUs (AMD EPYC, Intel Xeon).", "r²SCAN relaxation, 127 runs (164 atoms): 98 to 1,112 s each on 16 vCPUs (AMD EPYC, Intel Xeon).", "HSE06 single point, 3 runs (164 atoms): 463 to 929 s each on 16 vCPUs (AMD EPYC, Intel Xeon)."]}